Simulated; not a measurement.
{"material": "amorphous Si₈₅Mg₁₅ oxide", "nominal_atomic_percent": {"Mg": 5.26, "O": 64.91, "Si": 29.82}, "how_its_cells_were_made": "The learned potential PET-MAD-S 1.6 cooled 6 melts of about 101 atoms (starting temperature 4200 to 4500 K) at 92 to 98 K/ps, with its pressure corrected to DFT's, to 45% of their starting temperature, and then to 300 K in a few ps. VASP, in r²SCAN+rVV10 without spin, then relaxed each glass's atoms and volume at 0 K. Springs kept the hot anions from pairing. So fast a quench leaves more disorder than a real glass has, and the composition may really crystallise or unmix.", "cells": 6, "density": {"method": "The volume that VASP's r²SCAN+rVV10 gave after the learned potential's quench.", "known_error": "It was 4% from the measured density (root mean square) in 45 oxide glasses and dense films.", "g_per_cm3": 2.3}, "thermal_conductivity": {"method": "Calculated by the harmonic theory of Allen and Feldman, in r²SCAN+rVV10 without spin, by our plane-wave PAW DFT code. That relaxed each cell's atoms again at its volume, to 0.003 eV/Å, and found its force constants by perturbation theory, at 500 eV and Γ. They were interpolated to 4×4×4 wavevectors, with the long-ranged forces of the Born charges. A mode's diffusivity sums its couplings to the others by the heat flux, and we gave that sum's delta function a Gaussian's standard deviation of 1.4 to 1.5 meV, which is four spacings of the lower half of the modes. The modes have Bose–Einstein statistics, and the structure is frozen at every temperature. Anharmonicity, the long free paths of sound waves, any electrons' heat and a film's interfaces are left out.", "known_error": "It usually reads low, and it failed its check on films. For about 55 bulk oxide glasses at room temperature, it gave a median 0.8 of the measured value, and 0.65 to 1.1 for eight in ten. About a quarter of those were measured as diffusivities, which we multiplied by our own heat capacities. For 19 oxide and nitride films the median was 0.8 too, but that range was 0.5 to 1.6, and it predicted the changes between one laboratory's films no better than assuming none. In–Zn and In–Ga–Zn oxides read 0.45 to 0.75, and no oxide of Hf or Zr could be checked. Other temperatures are nearly unchecked, and the cold values can be much lower still, as Si₃N₄'s was at 100 K.", "numerical_tests": "In tests on three to fourteen oxide cells each, other k-points, a higher cutoff or HSE06 moved the value at 300 K by under 2%. Twice the atoms moved Al₂O₃'s by 2%, and SiO₂'s by −1 ± 8%. VASP's force constants, with our own sum, agreed within 3% in two cells.", "cautions": ["Some of these results are doubtful; see the notes after them."], "at_300_k_w_per_m_k": 0.938, "its_standard_error_over_the_cells": 0.01, "by_cell_at_300_k_w_per_m_k": {"1": 0.965, "2": 0.926, "3": 0.927, "4": 0.942, "5": 0.899, "6": 0.97}, "thermal_diffusivity_at_300_k_mm2_per_s": 0.541, "by_temperature_w_per_m_k": {"100 K": 0.471, "150 K": 0.654, "200 K": 0.78, "250 K": 0.871, "300 K": 0.938, "400 K": 1.03, "500 K": 1.09, "600 K": 1.12}, "notes_on_the_results": {"cautions": ["In cell 5, some interpolated modes away from Γ are imaginary, and are left out."]}}, "minimum_thermal_conductivity": {"method": "Cahill and Pohl's formula, for comparison, with the speeds of sound from Voigt's averages of VASP's r²SCAN+rVV10 elastic constants. For those a learned potential proposed how the ions follow a strain.", "known_error": "For about 75 oxides and nitrides, the value at 300 K was a median 1.0 times the measured one, and 0.7 to 1.6 for eight in ten. Such cells' Young's moduli average about a fifth under the measured ones, so the speeds are probably a tenth low.", "longitudinal_and_transverse_speeds_km_per_s": [5.87, 3.47], "at_300_k_w_per_m_k": 1.0, "at_high_temperature_w_per_m_k": 1.2}, "thermodynamics": {"method": "Our harmonic sums over the same r²SCAN+rVV10 modes of our DFT code, at constant volume.", "known_error": "They weren't checked against measurements. They leave out anharmonicity, expansion, the glass transition and the configurational entropy.", "heat_capacity_j_per_g_k": {"100 K": 0.27, "150 K": 0.425, "200 K": 0.555, "250 K": 0.663, "300 K": 0.753, "400 K": 0.89, "500 K": 0.984, "600 K": 1.05}, "vibrational_entropy_at_300_k_j_per_k_and_mole_of_atoms": 14.4, "zero_point_energy_mev_per_atom": 101.0}, "vibrations": {"method": "Our sums over the same harmonic r²SCAN+rVV10 modes and Allen–Feldman diffusivities of our DFT code, with the cells pooled. A participation ratio is 1 where all atoms share a mode's energy equally.", "known_error": "They weren't checked against measurements. In four cells of various glasses, VASP's wavenumbers agreed within about 5 cm⁻¹ (root mean square). So small a cell describes the lowest band poorly, and overstates a localised mode's participation ratio.", "columns": ["per cent of the modes", "their mean diffusivity in mm²/s", "per cent of the conductivity at 300 K", "their mean participation ratio at Γ", "per cent of the infrared intensity at Γ, by the Born charges of every cell"], "by_wavenumber_per_cm": {"0 to 100": [6.1, 0.988, 18.3, 0.5, 0.1], "100 to 200": [11.8, 0.803, 27.7, 0.48, 0.7], "200 to 300": [12.3, 0.609, 20.4, 0.47, 1.7], "300 to 400": [13.4, 0.462, 15.1, 0.49, 4.1], "400 to 500": [12.1, 0.348, 8.9, 0.48, 10.9], "500 to 600": [6.2, 0.281, 3.1, 0.36, 4.5], "600 to 700": [5.1, 0.291, 2.1, 0.35, 3.0], "700 to 800": [5.9, 0.287, 1.9, 0.3, 3.8], "800 to 900": [6.1, 0.153, 0.9, 0.2, 6.3], "900 to 1000": [3.7, 0.063, 0.2, 0.08, 12.7], "1000 to 1100": [8.2, 0.164, 0.7, 0.18, 36.0], "1100 to 1200": [6.8, 0.253, 0.7, 0.21, 13.0], "1200 to 1300": [2.2, 0.211, 0.1, 0.07, 3.1]}}, "dielectric_response": {"method": "Perturbation theory in r²SCAN+rVV10 by our DFT code, on a shifted 2×2×2 mesh, with the ions' part from the harmonic modes at Γ. One soft mode can dominate that part in a cell, so these are medians over every cell.", "known_error": "These weren't themselves checked against measurements. In 356 oxide cells both constants were a median 2% above those of a method in VASP, whose static constant erred by about 25% against measured oxides. That one was 1.6 to 1.8 times too high for five of nine films with much La or Zr, and only 0.4 to 0.6 of the four highest measured constants, those of Nb₂O₅, SrTa₂O₆, LaLuO₃ and a bismuth borate.", "electronic_dielectric_constant": 2.21, "static_dielectric_constant": 4.45, "mean_born_charges_e": {"Mg": 1.96, "O": -1.61, "Si": 3.16}}, "run_times": ["r²SCAN+rVV10 relaxation, perturbation theory with a field and Allen–Feldman sums in our DFT code, 6 runs (100 to 102 atoms): 387 to 508 s each on 16 vCPUs (AMD EPYC)."]}